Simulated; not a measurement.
{"formula": "KGeIO6", "space_group": "P312", "property": "electric field gradients and quadrupole couplings", "method": {"name": "r²SCAN", "program": "dft", "known_error": "In our tests on 74 crystals, 83 quadrupole couplings of various elements lay typically 10% from the measured ones, and within 25% four times in five, though small ones can be far off."}, "notes": ["The gradients are for atoms at rest. Vzz is the tensor's principal value of largest size. A coupling is the size of eQVzz/h, for the isotope's tabulated quadrupole moment Q (Stone, IAEA, INDC(NDS)-0833, 2021).", "Spin–orbit coupling is left out, which can move the gradients at and beside I. In our tests it moved some heavy elements' by next to nothing, and Bi's in Bi₂Se₃ by over half.", "The remaining notes are on the crystal's structure and ground state.", "The gap in r²SCAN is typically 20 to 30% too narrow, by our tests."], "values": {"sites": {"K": {"Vzz_1e21_V_per_m2": -2.69, "asymmetry": 0.0, "isotope": "39K", "quadrupole_coupling_size_MHz": 3.92, "highest_NQR_line_MHz": 1.96}, "Ge": {"Vzz_1e21_V_per_m2": 1.54, "asymmetry": 0.0, "isotope": "73Ge", "quadrupole_coupling_size_MHz": 7.31, "highest_NQR_line_MHz": 1.22}, "I": {"Vzz_1e21_V_per_m2": 2.72, "asymmetry": 0.0, "Vzz_axis": "along c", "isotope": "127I", "quadrupole_coupling_size_MHz": 45.3, "highest_NQR_line_MHz": 13.6}, "O": {"Vzz_1e21_V_per_m2": 13.7, "asymmetry": 0.63, "isotope": "17O", "quadrupole_coupling_size_MHz": 8.48, "highest_NQR_line_MHz": 2.39}}}, "structure": {"cell": {"a": 5.028, "c": 6.05}, "sites": [["K", "1a", 0, 0, 0], ["Ge", "1d", "1/3", "2/3", 0.5], ["I", "1f", "2/3", "1/3", 0.5], ["O", "6l", 0.3822, 0.002, 0.6764]], "relaxed_in": "r²SCAN", "starting_structure": "a calculated one, made by putting other elements into a structure from the Materials Project or the Crystallography Open Database and relaxing it with the learned potential PET-OMat"}, "ground_state": {"method": "r²SCAN", "program": "dft", "energy_above_hull_meV_per_atom": 6, "magnetic_order": "none"}, "notes_on_the_results": {"notes": ["By Löwdin's projections, I's p orbital along the axis of Vzz holds 0.82 electrons, and the two across it 0.83 each on average. These counts move charge from anions to cations, so they compare only between sites with like neighbours, and to about 0.03 electron. In our tests an imbalance of under 0.2 electron followed the gradient poorly."]}, "run_times": {"this_property": ["r²SCAN single point with electric field gradients (9 atoms, 294 k-points): 16 s on 4 vCPUs (Intel Xeon).", "r²SCAN single point (9 atoms, 294 k-points): 21 s on 4 vCPUs (Intel Xeon).", "Together these used 2.5 vCPU-minutes."]}}